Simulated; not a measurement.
{"series": "Ions by the loss of Cl from TiCpₙCl, in the gas", "what_changes": "the number of Cp ligands, n", "about": "These values are gathered from the members' own records, and the series may have further members that aren't given here. A pair of members is compared in the methods that have both. The methods disagree on it if two put it in opposite orders, each by more than any stated margin, and it's otherwise too close to tell if one is within that margin. Signs are counted likewise. A percentage is null where the mean size is within the margin. Agreement between methods doesn't show that they're right.", "quantities": [{"quantity": "the threshold at 0 K of dissociative attachment, with the electron on what is lost, in eV", "methods_and_checks": ["A threshold is the least energy that an electron has to bring for the parts at rest, with no barrier or resonance calculated, and a negative one means that the step gives out energy. Single points in PySCF, in a triple-zeta basis with diffuse functions (quadruple zeta for CCSD(T)), on ωB97X-D3(BJ) structures, with a shared spin–orbit shift and, unless the value is vertical, zero-point energy. A member may never have been made. Each ion has the lowest form that any start reached. Other isomers weren't searched for, and may lie lower. Thresholds of attachment aren't checked against measurements."], "members": [{"member": "e⁻ + TiCl → Ti + Cl⁻", "note": "The methods disagree on the spin of Ti: the quintet is lower in r²SCAN-D4, by up to 0.37 eV. The relaxed Ti is taken as the triplet in every method.", "ωB97M-V": 0.75, "PBE0-D3(BJ)": 1.18, "r²SCAN-D4": 1.58, "B2GP-PLYP-D3(BJ)": 0.77, "CCSD(T)": 0.7}, {"member": "e⁻ + TiCpCl → TiCp + Cl⁻", "note": "The doublet of TiCp lies too close to its quartet to be sure of its spin.", "ωB97M-V": 1.96, "PBE0-D3(BJ)": 1.92, "r²SCAN-D4": 1.95, "B2GP-PLYP-D3(BJ)": 1.98, "CCSD(T)": 1.99}, {"member": "e⁻ + TiCp2Cl → TiCp2 + Cl⁻", "ωB97M-V": 0.64, "PBE0-D3(BJ)": 0.76, "r²SCAN-D4": 0.88, "B2GP-PLYP-D3(BJ)": 0.91}], "agreement": {"margin": 0.05, "all methods": {"on_each_member's_sign": {"agree": 3, "disagree": 0}, "on_each_pair's_order": {"agree": 2, "disagree": 1}}, "PBE0-D3(BJ) against ωB97M-V": {"on_each_member's_sign": {"agree": 3, "disagree": 0}, "on_each_pair's_order": {"agree": 3, "disagree": 0}, "mean_difference": 0.17, "mean_absolute_difference_as_percent_of_the_mean_size": 17.6, "mean_absolute_difference_in_changes_between_members_as_percent_of_their_mean_size": 35.6}, "r²SCAN-D4 against ωB97M-V": {"on_each_member's_sign": {"agree": 3, "disagree": 0}, "on_each_pair's_order": {"agree": 3, "disagree": 0}, "mean_difference": 0.353, "mean_absolute_difference_as_percent_of_the_mean_size": 32.2, "mean_absolute_difference_in_changes_between_members_as_percent_of_their_mean_size": 63.6}, "B2GP-PLYP-D3(BJ) against ωB97M-V": {"on_each_member's_sign": {"agree": 3, "disagree": 0}, "on_each_pair's_order": {"agree": 2, "disagree": 1}, "mean_difference": 0.103, "mean_absolute_difference_as_percent_of_the_mean_size": 9.3, "mean_absolute_difference_in_changes_between_members_as_percent_of_their_mean_size": 18.9}, "CCSD(T) against ωB97M-V": {"on_each_member's_sign": {"agree": 2, "disagree": 0}, "on_each_pair's_order": {"agree": 1, "disagree": 0}, "mean_difference": -0.01, "mean_absolute_difference_as_percent_of_the_mean_size": 3.0, "mean_absolute_difference_in_changes_between_members_as_percent_of_their_mean_size": 6.6}}}, {"quantity": "the threshold at 0 K of dissociative ionisation, in eV", "methods_and_checks": ["A threshold is the least energy that an electron has to bring for the parts at rest, with no barrier or resonance calculated, and a negative one means that the step gives out energy. Single points in PySCF, in a triple-zeta basis with diffuse functions (quadruple zeta for CCSD(T)), on ωB97X-D3(BJ) structures, with a shared spin–orbit shift and, unless the value is vertical, zero-point energy. A member may never have been made. Each ion has the lowest form that any start reached. Other isomers weren't searched for, and may lie lower. The check that follows covers only the members that are marked as within it. On 16 measured thresholds of dissociative ionisation (of halomethanes, three hydrides and three carbonyls), ωB97M-V is off by a mean of 0.25 eV (2.1%), which passes the limit of 3% that was set beforehand, as do its trends."], "members": [{"member": "e⁻ + TiCl → Ti⁺ + Cl + 2 e⁻", "note": "ωB97M-V is 0.38 eV from CCSD(T) for this value, so the main value is unsure.", "ωB97M-V": 10.93, "PBE0-D3(BJ)": 11.12, "r²SCAN-D4": 11.27, "B2GP-PLYP-D3(BJ)": 11.09, "CCSD(T)": 11.31}, {"member": "e⁻ + TiCpCl → TiCp⁺ + Cl + 2 e⁻", "ωB97M-V": 10.95, "PBE0-D3(BJ)": 10.94, "r²SCAN-D4": 11.05, "B2GP-PLYP-D3(BJ)": 11.02, "CCSD(T)": 11.09}, {"member": "e⁻ + TiCp2Cl → TiCp2⁺ + Cl + 2 e⁻", "ωB97M-V": 10.06, "PBE0-D3(BJ)": 10.03, "r²SCAN-D4": 10.18, "B2GP-PLYP-D3(BJ)": 10.09}], "agreement": {"margin": 0.05, "all methods": {"on_each_member's_sign": {"agree": 3, "disagree": 0}, "on_each_pair's_order": {"agree": 2, "disagree": 0, "too_close_to_tell": 1}}, "PBE0-D3(BJ) against ωB97M-V": {"on_each_member's_sign": {"agree": 3, "disagree": 0}, "on_each_pair's_order": {"agree": 2, "disagree": 0, "too_close_to_tell": 1}, "mean_difference": 0.05, "mean_absolute_difference_as_percent_of_the_mean_size": 0.7, "mean_absolute_difference_in_changes_between_members_as_percent_of_their_mean_size": 24.7}, "r²SCAN-D4 against ωB97M-V": {"on_each_member's_sign": {"agree": 3, "disagree": 0}, "on_each_pair's_order": {"agree": 2, "disagree": 0, "too_close_to_tell": 1}, "mean_difference": 0.187, "mean_absolute_difference_as_percent_of_the_mean_size": 1.8, "mean_absolute_difference_in_changes_between_members_as_percent_of_their_mean_size": 27.0}, "B2GP-PLYP-D3(BJ) against ωB97M-V": {"on_each_member's_sign": {"agree": 3, "disagree": 0}, "on_each_pair's_order": {"agree": 2, "disagree": 0, "too_close_to_tell": 1}, "mean_difference": 0.0867, "mean_absolute_difference_as_percent_of_the_mean_size": 0.8, "mean_absolute_difference_in_changes_between_members_as_percent_of_their_mean_size": 14.6}, "CCSD(T) against ωB97M-V": {"on_each_member's_sign": {"agree": 2, "disagree": 0}, "on_each_pair's_order": {"agree": 0, "disagree": 0, "too_close_to_tell": 1}, "mean_difference": 0.26, "mean_absolute_difference_as_percent_of_the_mean_size": 2.4, "mean_absolute_difference_in_changes_between_members_as_percent_of_their_mean_size": null}}}, {"quantity": "the threshold at 0 K of dissociative attachment, with the electron on what remains, in eV", "methods_and_checks": ["A threshold is the least energy that an electron has to bring for the parts at rest, with no barrier or resonance calculated, and a negative one means that the step gives out energy. Single points in PySCF, in a triple-zeta basis with diffuse functions (quadruple zeta for CCSD(T)), on ωB97X-D3(BJ) structures, with a shared spin–orbit shift and, unless the value is vertical, zero-point energy. A member may never have been made. Each ion has the lowest form that any start reached. Other isomers weren't searched for, and may lie lower. Thresholds of attachment aren't checked against measurements."], "members": [{"member": "e⁻ + TiCl → Ti⁻ + Cl", "ωB97M-V": 4.27, "PBE0-D3(BJ)": 4.32, "r²SCAN-D4": 4.32, "B2GP-PLYP-D3(BJ)": 4.39, "CCSD(T)": 4.33}, {"member": "e⁻ + TiCpCl → TiCp⁻ + Cl", "note": "The methods disagree on the spin of TiCp⁻: the quintet is lower in PBE0-D3(BJ) and r²SCAN-D4, by up to 0.15 eV. The relaxed TiCp⁻ is taken as the triplet in every method. In r²SCAN-D4, TiCp⁻ slid away from the electronic state that it started in.", "ωB97M-V": 5.0, "PBE0-D3(BJ)": 5.11, "r²SCAN-D4": 5.14, "B2GP-PLYP-D3(BJ)": 5.05, "CCSD(T)": 4.92}], "agreement": {"margin": 0.05, "all methods": {"on_each_member's_sign": {"agree": 2, "disagree": 0}, "on_each_pair's_order": {"agree": 1, "disagree": 0}}, "PBE0-D3(BJ) against ωB97M-V": {"on_each_member's_sign": {"agree": 2, "disagree": 0}, "on_each_pair's_order": {"agree": 1, "disagree": 0}, "mean_difference": 0.08, "mean_absolute_difference_as_percent_of_the_mean_size": 1.7, "mean_absolute_difference_in_changes_between_members_as_percent_of_their_mean_size": 8.2}, "r²SCAN-D4 against ωB97M-V": {"on_each_member's_sign": {"agree": 2, "disagree": 0}, "on_each_pair's_order": {"agree": 1, "disagree": 0}, "mean_difference": 0.095, "mean_absolute_difference_as_percent_of_the_mean_size": 2.0, "mean_absolute_difference_in_changes_between_members_as_percent_of_their_mean_size": 12.3}, "B2GP-PLYP-D3(BJ) against ωB97M-V": {"on_each_member's_sign": {"agree": 2, "disagree": 0}, "on_each_pair's_order": {"agree": 1, "disagree": 0}, "mean_difference": 0.085, "mean_absolute_difference_as_percent_of_the_mean_size": 1.8, "mean_absolute_difference_in_changes_between_members_as_percent_of_their_mean_size": 9.6}, "CCSD(T) against ωB97M-V": {"on_each_member's_sign": {"agree": 2, "disagree": 0}, "on_each_pair's_order": {"agree": 1, "disagree": 0}, "mean_difference": -0.01, "mean_absolute_difference_as_percent_of_the_mean_size": 1.5, "mean_absolute_difference_in_changes_between_members_as_percent_of_their_mean_size": 19.2}}}]}